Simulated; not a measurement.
{"formula": "Li13Cd3", "space_group": "Amm2", "property": "optical response and colour of a metal", "method": {"name": "r²SCAN", "program": "dft", "known_error": "In our tests on 21 metals, its reflectance near 633 nm missed the measured one by 4 percentage points in the median, but by 19 to 28 in copper, TiN and AuAl₂, and in an earlier test by 38 in VN."}, "notes": ["The spectrum is that of independent particles, without local fields or spin–orbit coupling. The free electrons' damping isn't calculated, but taken as 0.1 eV. The transitions between bands are smeared by 0.1 eV, and their lifetimes, which would smooth peaks and dips, are left out.", "A reflectance is a flat surface's at normal incidence, and the colour is that of its mirror reflection in daylight. They and ε are means over polarisations. The film is free-standing and has that mean ε, and the sunlight is AM1.5G. The sphere is far smaller than the wavelength, and a value for a range is a mean over photon energy.", "The lowest plasmon is taken as the first energy at which ε₁ rises through zero with an ε₂ under 2, or under 5 if that zero is sharp. The strongest peak of energy loss can lie far higher. Over 8 eV ε₁ often grazes zero, so the plasmon can be many eV wide, and another zero could have counted. Its energy hasn't been tested against measurement."], "structure": {"cell": {"a": 8.785, "b": 7.974, "c": 8.676}, "sites": [["Li", "2a", 0, 0, 0], ["Li", "2a", 0, 0, 0.4707], ["Li", "2b", 0.5, 0, 0.4727], ["Li", "4c", 0.2579, 0, 0.7428], ["Li", "4d", 0, 0.2496, 0.2352], ["Li", "4e", 0.5, 0.2437, 0.235], ["Li", "8f", 0.2561, 0.2494, 0.9856], ["Cd", "2b", 0.5, 0, 0.9841], ["Cd", "4c", 0.2483, 0, 0.2351]], "relaxed_in": "r²SCAN", "starting_structure": "a calculated one from the Alexandria database"}, "values": {"unscreened_plasma_energy_of_free_electrons_eV": 4.85, "least_unscreened_plasma_energy_over_polarisations_eV": 4.65, "polarisation_of_plasmon_and_onset": "none, as they are those of the mean ε", "lowest_plasmon_eV": 8.14, "interband_onset_eV": null, "reflectance_percent": {"450 nm": 70, "550 nm": 75, "633 nm": 83, "650 nm": 85}, "permittivity_at_633_nm": {"ε1": -11, "ε2": 4.1}, "interband_ε2": {"0.5 eV": 83, "0.75 eV": 39, "1 eV": 18, "1.25 eV": 8.8, "1.5 eV": 5.1, "2 eV": 3.9, "3 eV": 3.3, "5 eV": 1.5}, "plasmonic_quality_−ε1/ε2_at_633_nm": 2.7, "colour_CIELAB": {"L*": 90, "a*": 2, "b*": 5, "C*": 6}, "sunlight_absorbed_by_an_opaque_piece_percent": 17, "daylight_through_a_10_nm_film_percent": 53, "width_of_hyperbolic_range_eV": 0.0, "absorption_of_a_small_sphere_in_water_um2_per_um3": {"400 to 700 nm": 40, "700 to 1350 nm": 1.9}, "mean_interband_ε2_from_800_to_2500_nm": 25}, "ground_state": {"method": "r²SCAN", "program": "dft", "energy_above_hull_meV_per_atom": 12, "magnetic_order": "none"}, "notes_on_the_results": {"notes": ["The free electrons' plasma energy is 4.85 eV (5.1 along a, 4.8 along b and 4.7 along c). With the transitions between bands, the lowest plasmon lies at 8.14 eV, where the mean ε₁ rises through zero and ε₂, with the free electrons' part, is 0.37.", "Up to 8 eV, the mean ε₂ of the transitions between bands has local peaks of 4.4 at 2.2 eV and 2.6 at 4.2 eV. It is already over 1 at 0.3 eV, the lowest energy that is looked at, so no onset is given. A clear window, in which it stays under 1 just above the plasmon, is looked for only where the plasmon lies under 5 eV.", "At 633 nm, depending on the polarisation, it reflects 83% along a, 80% along b and 84% along c, a contrast of 4 points.", "Between 0.5 and 5 eV, a small sphere of it in water absorbs with its most prominent peak at 3.60 eV, where its cross-section for each volume is 194 μm² per μm³ and ε is −3.2 + 1.7i for the polarisation that absorbs most. The sphere's plasmon needs ε₁ near −3.5 and a small ε₂."]}, "run_times": {"this_property": ["r²SCAN single point with independent-particle optics (16 atoms, 192 k-points, 96-point k-mesh for the optics, 140 bands, k·p interpolation between the k-points): 5.0 min on 4 vCPUs (Intel Xeon)."]}}